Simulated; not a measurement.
{"formula": "SnHPO4", "space_group": "P2_1/c", "property": "electric field gradients and quadrupole couplings", "method": {"name": "r²SCAN+rVV10", "program": "dft", "known_error": "In our tests on 74 crystals, 83 quadrupole couplings of various elements lay typically 10% from the measured ones, and within 25% four times in five, though small ones can be far off."}, "notes": ["The gradients are for atoms at rest. Vzz is the tensor's principal value of largest size. A coupling is the size of eQVzz/h, for the isotope's tabulated quadrupole moment Q (Stone, IAEA, INDC(NDS)-0833, 2021). A site's number counts its element's sites in the structure's order.", "Spin–orbit coupling is left out, which can move the gradients at and beside Sn. In our tests it moved some heavy elements' by next to nothing, and Bi's in Bi₂Se₃ by over half.", "Our tests had no ²H. Where water or a CH₃, NH₃ or NH₄ group turns, a measured coupling is an average, and can be far smaller.", "The remaining notes are on the crystal's structure and ground state.", "The gap in r²SCAN+rVV10 is typically 20 to 30% too narrow, by our tests."], "caution": "Some of these results are doubtful; see the notes after them.", "structure": {"cell": {"a": 4.595, "b": 13.431, "c": 5.753, "beta": 98.37}, "sites": [["Sn", "4e", 0.0609, 0.1552, 0.119], ["H", "4e", 0.4118, 0.0131, 0.7093], ["P", "4e", 0.4184, 0.6506, 0.9251], ["O", "4e", 0.186, 0.7183, 0.7864], ["O", "4e", 0.3127, 0.2135, 0.4658], ["O", "4e", 0.3039, 0.59, 0.1151], ["O", "4e", 0.4878, 0.0805, 0.7699]], "relaxed_in": "r²SCAN+rVV10", "starting_structure": "a measured one from the Crystallography Open Database"}, "values": {"sites": {"Sn": {"Vzz_1e21_V_per_m2": -20.9, "asymmetry": 0.09}, "H": {"Vzz_1e21_V_per_m2": 2.35, "asymmetry": 0.14, "isotope": "2H", "quadrupole_coupling_size_MHz": 0.163, "highest_NQR_line_MHz": 0.128}, "P": {"Vzz_1e21_V_per_m2": -1.9, "asymmetry": 0.79}, "O1": {"Vzz_1e21_V_per_m2": 9.26, "asymmetry": 0.65, "Vzz_axis": "towards a neighbouring P", "isotope": "17O", "quadrupole_coupling_size_MHz": 5.73, "highest_NQR_line_MHz": 1.61}, "O2": {"Vzz_1e21_V_per_m2": 8.53, "asymmetry": 0.83, "Vzz_axis": "towards a neighbouring P", "isotope": "17O", "quadrupole_coupling_size_MHz": 5.28, "highest_NQR_line_MHz": 1.44}, "O3": {"Vzz_1e21_V_per_m2": 8.38, "asymmetry": 0.43, "Vzz_axis": "towards a neighbouring P", "isotope": "17O", "quadrupole_coupling_size_MHz": 5.19, "highest_NQR_line_MHz": 1.51}, "O4": {"Vzz_1e21_V_per_m2": 11.1, "asymmetry": 0.84, "Vzz_axis": "at 36° to the line to its nearest atom, an H", "isotope": "17O", "quadrupole_coupling_size_MHz": 6.84, "highest_NQR_line_MHz": 1.86}}}, "ground_state": {"method": "r²SCAN+rVV10", "program": "dft", "energy_above_hull_meV_per_atom": 0, "magnetic_order": "none"}, "notes_on_the_results": {"notes": ["By Löwdin's projections, O1's p orbital along the axis of Vzz holds 1.53 electrons, and the two across it 1.78 each on average; O2's p orbital along the axis of Vzz holds 1.54 electrons, and the two across it 1.76 each on average; O4's p orbital along the axis of Vzz holds 1.47 electrons, and the two across it 1.79 each on average. These counts move charge from anions to cations, so they compare only between sites with like neighbours, and to about 0.03 electron. In our tests such counts followed large changes of a gradient, but not always those of about 10%.", "Where the asymmetry is near 1, Vzz's sign and axis say little."]}, "run_times": {"this_property": ["r²SCAN+rVV10 single point with electric field gradients (28 atoms, 112 k-points): 17 s on 16 vCPUs (AMD EPYC).", "r²SCAN+rVV10 single point (28 atoms, 112 k-points): 19 s on 16 vCPUs (AMD EPYC).", "Together these used 9.6 vCPU-minutes."]}}